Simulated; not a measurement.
{"formula": "Tl2BiInBr6", "space_group": "R3", "property": "refractive index and optical absorption", "method": {"name": "r²SCAN with spin–orbit coupling, by independent particles, with the shift that would give HSE06's gap without the coupling, and without excitons, local fields or phonons", "program": "dft", "known_error": "In our tests it missed 15 measured gaps of compounds of Tl, Pb or Bi by 0.4 eV on average, mostly too low, and eight refractive indices were 4% too high."}, "notes": ["Each transition is smeared by 0.1 eV, which limits how well an onset is placed.", "In our tests on five halides of Tl or Pb, HSE06's gap with the coupling was 0.4 to 1.0 eV narrower than the measured one.", "The remaining notes are on the crystal's structure and ground state.", "Without spin–orbit coupling, the gap in r²SCAN+rVV10 of a compound of Pb, Bi or Po can be far wider than the real one, as it is in PbTe and Bi₂Te₃.", "With spin–orbit coupling a gap in r²SCAN+rVV10 is usually too narrow, so it needn't be nearer the real one than the gap without."], "caution": "The crystal's structure or ground state is in some doubt; see the notes after the results.", "structure": {"cell": {"a": 8.368, "c": 17.529}, "sites": [["Tl", "3a", 0, 0, 0], ["Tl", "3a", 0, 0, 0.4725], ["Bi", "3a", 0, 0, 0.7185], ["In", "3a", 0, 0, 0.2388], ["Br", "9b", 0, 0.399, 0.4653], ["Br", "9b", 0.0768, 0.6802, 0.2847]], "relaxed_in": "r²SCAN+rVV10", "starting_structure": "a calculated one from the Alexandria database"}, "values": {"refractive_index_at_long_wavelengths": 2.39, "electronic_permittivity": 5.73, "refractive_index_at_589_nm": 2.94, "refractive_index_at_589_nm_by_polarisation": {"across c": 2.99, "along c": 2.82}, "birefringence_at_long_wavelengths": 0.088, "birefringence_at_589_nm": 0.168, "abbe_number": null, "onset_of_direct_absorption_at_1_per_μm_eV": 1.62, "onset_above_band_gap_eV": 0.03, "onset_of_direct_absorption_at_10_per_μm_eV": 2.14, "direct_absorption_at_589_nm_per_μm": 8.4, "efficiency_of_an_ideal_solar_cell_0.5_μm_thick_by_direct_absorption_percent": 28.0}, "ground_state": {"method": "r²SCAN+rVV10", "program": "dft", "energy_above_hull_meV_per_atom": 83, "magnetic_order": "none"}, "notes_on_the_results": {"notes": ["Every transition is moved up by 0.34 eV, which without the coupling would make the least direct gap 2.67 eV, as in HSE06. The coupling narrows r²SCAN's least direct gap by 1.07 eV, to 1.26 eV, which the shift makes 1.60 eV. It narrows r²SCAN's band gap by 0.94 eV, and the same change turns the 2.53 eV in HSE06 into 1.59 eV.", "Up to 9 eV, the mean ε₂, smoothed by 0.1 eV, has peaks of 4.2 at 2.3 eV, 4.7 at 3.3 eV and 6.4 at 5.5 eV.", "Light of 589 nm lies above the direct gap, so the index there is the real part of a complex one, which we haven't tested and which can change fast with the wavelength. The mean index doesn't rise from 656 nm to 486, where it is 2.76 and 2.00, so it has no Abbe number.", "Sunlight (AM1.5G) offers 25.8 mA/cm² above the band gap of 1.59 eV, of which a film 500 nm thick on a mirror, with no reflection at its front, absorbs 23.6. With only the radiative loss of a perfect absorber with that gap, a film's efficiency would be 28.0%.", "Without the coupling, by the same functional and shift, absorption would reach 1 per μm at 2.67 eV, which is 0.14 eV above its band gap of 2.53 eV; the index at 589 nm would be 2.52; a film's efficiency would be 8.7%.", "The remaining notes are on the crystal's structure and ground state.", "The crystal's relaxation moved far from the starting structure."]}, "run_times": {"this_property": ["r²SCAN single point, 2 runs (10 atoms): 10 s (3×3×3 k-mesh) and 22 s (5×5×5 k-mesh) on 4 vCPUs (Intel Xeon).", "r²SCAN single point with band energies, 4 runs (10 atoms, 3×3×3 k-mesh): from 14 s (bands at 15 k-points) to 37 s (bands at 47 k-points) on 4 vCPUs (Intel Xeon), summing to 1.7 min.", "HSE06 single point with band energies (10 atoms, 3×3×3 k-mesh, bands at 7 k-points): 34 s on 16 vCPUs (Intel Xeon).", "r²SCAN+SOC single point with band energies (10 atoms, 3×3×3 k-mesh, with a search for the band edges over many further k-points): 7 s on 16 vCPUs (Intel Xeon).", "r²SCAN+SOC single point with independent-particle optics (10 atoms, 50 k-points, 1,350-point k-mesh for the optics, 218 bands): 7.7 min on 16 vCPUs (Intel Xeon).", "r²SCAN single point with independent-particle optics (10 atoms, 50 k-points, 1,350-point k-mesh for the optics, 109 bands): 95 s on 16 vCPUs (Intel Xeon).", "r²SCAN single point with independent-particle optics (10 atoms, 4×4×4 k-mesh, 109 bands, k·p interpolation between the k-points): 58 s on 4 vCPUs (Intel Xeon).", "Together these used 2.9 vCPU-hours."]}}